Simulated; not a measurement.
{"formula": "Fe2P2O7", "space_group": "P-1", "property": "dielectric response", "method": {"name": "PBEsol+U (U = 3.5 eV on Fe) perturbation theory, at 0 K, in its magnetic order", "program": "dft", "known_error": "In our tests of PBEsol on magnetic insulators, nearly all with a U, the electronic permittivity was typically 17% above the measured one (17 crystals, whose mean errors ran from 5 to 40%), and the static one typically 15% off, mostly too high, and at worst by about 43% (19, many measured at room temperature)."}, "notes": ["The indices and the reflectance, at normal incidence, hold well below the gap and above the vibrations, and the polarisability is by Clausius and Mossotti's relation. A single permittivity is a mean over directions, and the single index and the reflectance follow from the mean electronic permittivity. The principal indices are listed lowest first, and the birefringence is their spread.", "Tensors have x along a and y in the plane of a and b, and a Born tensor is that of the atom at its site's listed position, with a row for each direction of the field. An element's sites are numbered in the structure's order.", "The listed frequencies are harmonic, at Γ and transverse, with each degenerate set given once. Stability away from Γ wasn't calculated.", "The remaining notes are on the crystal's structure and ground state.", "In our tests on oxides, the gap in r²SCAN with a U missed measured ones by 0.5 eV on average, and was about as often too wide as too narrow.", "r²SCAN+U can choose the wrong magnetic order, or give one to a crystal that really has none."], "values": {"static_permittivity": 10.9, "electronic_permittivity": 3.35, "ionic_permittivity": 7.57, "refractive_index": 1.83, "principal_refractive_indices": [1.81, 1.827, 1.854], "birefringence": 0.044, "reflectance_below_the_gap": 0.086, "electronic_polarisability_Å3_per_formula_unit": 12.9, "static_permittivity_tensor": [[12.6, 0.02, -4.0], [0.02, 8.21, 0.13], [-4.0, 0.13, 11.9]], "electronic_permittivity_tensor": [[3.3, 0.04, 0.03], [0.04, 3.42, 0.01], [0.03, 0.01, 3.33]], "born_charges_e": [{"site": "Fe", "mean": 2.45, "tensor": [[2.2, 0.22, 0.04], [0.13, 2.73, 0.03], [0.07, -0.04, 2.42]]}, {"site": "P", "mean": 4.02, "tensor": [[4.16, -0.21, -0.07], [0, 3.96, 0.21], [-0.11, 0.3, 3.94]]}, {"site": "O1", "mean": -2.11, "tensor": [[-1.82, 0.82, 1.15], [0.82, -1.86, -1.24], [1.2, -1.25, -2.65]]}, {"site": "O2", "mean": -1.86, "tensor": [[-2.09, -0.54, -0.59], [-0.61, -1.71, -0.19], [-0.65, -0.2, -1.79]]}, {"site": "O3", "mean": -1.78, "tensor": [[-1.59, -0.6, 0.42], [-0.58, -2.26, 0.24], [0.43, 0.3, -1.48]]}, {"site": "O4", "mean": -1.77, "tensor": [[-1.77, 0.72, -0.38], [0.65, -1.79, 0.34], [-0.34, 0.27, -1.76]]}], "infrared_active_frequencies_cm-1": [61, 120, 182, 197, 243, 331, 393, 458, 489, 497, 544, 912, 1024, 1046, 1083], "permittivity_that_each_adds": [2.72, 0.4, 1.17, 0.21, 0.84, 0.48, 0.11, 0.06, 0.05, 0.57, 0.14, 0.15, 0.28, 0.28, 0.12], "other_optical_frequencies_cm-1": [126, 154, 179, 195, 271, 324, 368, 383, 398, 502, 536, 689, 1014, 1057, 1074], "highest_polar_longitudinal_frequency_cm-1": 1185}, "structure": {"cell": {"a": 4.503, "b": 5.253, "c": 5.525, "alpha": 103.7, "beta": 97.93, "gamma": 99.09}, "sites": [["Fe", "2i", 0.4826, 0.318, 0.6991], ["P", "2i", 0.0914, 0.784, 0.7868], ["O", "1a", 0, 0, 0], ["O", "2i", 0.2126, 0.3812, 0.3699], ["O", "2i", 0.2757, 0.9351, 0.6355], ["O", "2i", 0.2786, 0.6223, 0.9195]], "relaxed_in": "r²SCAN+U (U = 2.5 eV on Fe)", "starting_structure": "a measured one from the Crystallography Open Database"}, "ground_state": {"method": "r²SCAN+U", "program": "dft", "energy_above_hull_meV_per_atom": 0, "magnetic_order": "antiferromagnetic"}, "notes_on_the_results": {"notes": ["Perturbation theory here doesn't take r²SCAN+U with spin, so the crystal was relaxed again in PBEsol+U, with a U of 3.5 eV on Fe. These results are for that crystal, and the structure that is given is the one from which it began. The new cell is 0.1% smaller, and its gap on the k-mesh is 3.28 eV.", "Of the 7.57 that the ions add to the mean permittivity, 2.72 comes from the vibration at 61 cm⁻¹ (kinetic energy 75% O and 20% Fe), 1.17 from that at 182 cm⁻¹ (50% Fe and 41% O) and 0.84 from that at 243 cm⁻¹ (48% Fe, 41% O and 11% P). The polar vibrations' mean frequency, weighted by what each adds and taken over inverse squares, is 96 cm⁻¹.", "The lowest optical vibration's kinetic energy is 75% O and 20% Fe, and the highest one's 93% O.", "The structure's symmetry forbids piezoelectricity."]}, "run_times": {"this_property": ["PBEsol+U single point, 4 runs (22 atoms, spin-polarised): from 8 s (24 k-points, light settings) to 38 s (40 k-points) on 4 vCPUs (Intel Xeon), summing to 83 s.", "PBEsol+U single point (22 atoms, 180 k-points, spin-polarised): 64 s on 16 vCPUs (AMD EPYC).", "PBEsol+U search for the lowest filling of the orbitals, 2 runs (22 atoms, 16 k-points, spin-polarised, light settings): 8 to 65 s each on 4 vCPUs (Intel Xeon).", "PBEsol+U relaxation (22 atoms, 40 k-points, spin-polarised, 9 steps): 1.8 min on 16 vCPUs (AMD EPYC).", "PBEsol+U single point with band energies, 2 runs (22 atoms, 180 k-points, spin-polarised): 20 s (bands at 37 k-points) and 35 s (bands at 147 k-points) on 16 vCPUs (AMD EPYC).", "PBEsol+U DFPT Γ-point phonons, permittivity and Born charges with their ground state (22 atoms, 40 k-points, spin-polarised): 24 min on 16 vCPUs (AMD EPYC).", "Together these used 7.7 vCPU-hours."]}}